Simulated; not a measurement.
{"material": "amorphous Ga₁O₁.₂₉N₀.₁₄ on monolayer WS₂", "family": "amorphous insulators on monolayer channels", "design": {"channel": "WS2", "host": "Ga", "guest": null, "share": 0.3, "nitrogen": 0.1}, "what": "one periodic stack of amorphous Ga₁O₁.₂₉N₀.₁₄ and monolayer WS₂, with two interfaces", "formula": "Ga57W12H8N9O76S24", "method": "A stack is periodic, with one perfect trigonal prismatic sheet of 12 formula units between the two faces of a film of the insulator. The film was melted and quenched alone by the learned potential PET-MAD, with every mass set to 25 u, and four hydrogens on each face, which extra anions balance (two H₂O in an oxide). Restraints kept it within 21 Å, the anions apart, and each hydrogen on an anion near its face. That potential, with D3's dispersion, laid the sheet on the film and set the stack's height. Then r²SCAN+rVV10 relaxed its atoms for up to about eight steps at Γ, and r²SCAN at one other k-point lined up the sheet and the film's middle by the potentials at their atoms. The insulator's edges are medians over 6 cells of the glass alone, which PET-MAD quenched and r²SCAN relaxed. They are from PBE0 with 1/ε∞ of exact exchange, in one snapshot of PET-MAD's zero-point and 300 K vibrations. The sheet is cut from the 2H crystal, as r²SCAN+rVV10 relaxes that. Its edges are the free sheet's in HSE06, each moved as spin–orbit coupling moves r²SCAN's. The code is our DFT code, but for the crystal, the spin–orbit shifts and the glass's ε∞, which are VASP's.", "check_against_measurements": {"summary": "This method failed its check, against 20 barriers for holes by photoemission on MoS₂ and WS₂ of one or more layers. A change of insulator was 1.31 eV off (root mean square), where 0.5 was allowed and predicting no change gives 1.28. The values were 1.0 eV off, and the worst, one each of TiO₂ and ZnO, 2.5 eV. Three changes of channel on silica were 0.95 eV off, against 0.57. Six conduction edges by internal photoemission were from 0.4 eV too low to 1.4 eV too high. These figures are from before hydrogen was tethered to the anions in the melt. The channel's gap, which the barrier for electrons subtracts, is unchecked, as are the density, the permittivity and the bonds.", "properties": {}}, "caveats": ["The barriers rest on the dipoles of the film's faces, which the potential and the assumed amount of hydrogen set, and the standard errors leave that out. The potential feels no long-range field, and nothing keeps a film unpolarised. So a stack's barriers are for the film's middle, between faces whose own can differ by 2 eV. An insulator that is grown on a sheet may meet it quite differently, and its screening of the sheet's gap isn't included.", "A stack has a gap if r²SCAN gives it over 0.3 eV at its one k-point. The others are averaged in, and the mean is unsound if they are the majority.", "By our own rule, a cell is partly crystallised if its cations' strongest Bragg peak is over half a perfect crystal's. Glassy ones have 0.15 to 0.4 of it, and some lie between.", "The hybrid's gaps of these glasses can miss those of real films by about 2 eV either way. Silica's is 9.9 eV against a measured 8.9 (Afanas'ev and Stesmans, 2000).", "The quick quench leaves defects in some films, such as molecules of water, or silicon with under four anions."], "this_stack": {"electron_barrier_ev": -0.407, "hole_barrier_ev": 2.601, "r2scan_gap_at_one_k_point_ev": 1.826}, "mean_of_all_stacks": {"electron_barrier_ev": -0.213, "hole_barrier_ev": 2.412, "percent_with_a_gap": 93.75}, "partly_crystallised": false, "strongest_bragg_peak_of_the_cations": 0.224, "closest_pair_across_without_hydrogen": {"atoms": "S–O", "angstrom": 3.0}, "hydrogens_on_no_anion": 0, "oxygens_with_two_or_more_hydrogens": 0, "quench_ps": 15.6, "structure_from_learned_potential": {"lattice_angstrom": [[10.97, 0.0, 0.0], [-5.485, 9.5, 0.0], [0.0, 0.0, 26.162]], "sites_fractional": [["W", 0.1736, 0.7006, 0.0573], ["S", 0.8417, 0.3684, 0.9975], ["S", 0.8395, 0.367, 0.1173], ["W", 0.3405, 0.034, 0.057], ["S", 0.0069, 0.7008, 0.9978], ["S", 0.0071, 0.7009, 0.117], ["W", 0.1745, 0.2013, 0.0579], ["S", 0.8405, 0.8681, 0.9985], ["S", 0.8405, 0.8685, 0.1172], ["W", 0.3402, 0.5334, 0.0577], ["S", 0.0076, 0.2015, 0.9984], ["S", 0.0063, 0.1999, 0.1171], ["W", 0.5076, 0.868, 0.0569], ["S", 0.1727, 0.5329, 0.9985], ["S", 0.174, 0.5351, 0.1171], ["W", 0.5066, 0.3674, 0.0575], ["S", 0.1734, 0.0348, 0.9979], ["S", 0.1742, 0.0342, 0.1171], ["W", 0.6737, 0.7006, 0.0578], ["S", 0.3402, 0.3678, 0.998], ["S", 0.3404, 0.3679, 0.1177], ["W", 0.84, 0.0345, 0.0572], ["S", 0.5071, 0.6998, 0.9983], ["S", 0.5071, 0.7021, 0.1169], ["W", 0.6738, 0.2016, 0.0566], ["S", 0.3401, 0.8664, 0.9972], ["S", 0.3411, 0.868, 0.1166], ["W", 0.8398, 0.5337, 0.0575], ["S", 0.5061, 0.2009, 0.9972], ["S", 0.5068, 0.2002, 0.1167], ["W", 0.0073, 0.8676, 0.0576], ["S", 0.6732, 0.5345, 0.9978], ["S", 0.6733, 0.5341, 0.1174], ["W", 0.0063, 0.3673, 0.058], ["S", 0.6736, 0.0342, 0.9968], ["S", 0.6748, 0.0362, 0.1159], ["O", 0.13, 0.6392, 0.4417], ["N", 0.9504, 0.7962, 0.5888], ["O", 0.982, 0.0855, 0.6152], ["O", 0.8834, 0.393, 0.3809], ["Ga", 0.3493, 0.9188, 0.6693], ["O", 0.9683, 0.4868, 0.7416], ["Ga", 0.4401, 0.5331, 0.5476], ["O", 0.6003, 0.4116, 0.4443], ["Ga", 0.0049, 0.8969, 0.8624], ["O", 0.1767, 0.3054, 0.891], ["O", 0.584, 0.9128, 0.2171], ["O", 0.2522, 0.796, 0.339], ["N", 0.6399, 0.2047, 0.7525], ["Ga", 0.1277, 0.9667, 0.7416], ["Ga", 0.0451, 0.9936, 0.5669], ["Ga", 0.5125, 0.1509, 0.3413], ["Ga", 0.75, 0.7255, 0.5856], ["O", 0.507, 0.8471, 0.3991], ["Ga", 0.9324, 0.4425, 0.6733], ["O", 0.7453, 0.7643, 0.7763], ["Ga", 0.6155, 0.8411, 0.5118], ["O", 0.2168, 0.2567, 0.4167], ["O", 0.103, 0.8417, 0.5008], ["O", 0.9835, 0.6981, 0.3625], ["O", 0.7353, 0.612, 0.2925], ["O", 0.6316, 0.8027, 0.6888], ["Ga", 0.5939, 0.4834, 0.3431], ["O", 0.8941, 0.6889, 0.7098], ["O", 0.5132, 0.3604, 0.6178], ["O", 0.6864, 0.7824, 0.4596], ["Ga", 0.0396, 0.7494, 0.4335], ["O", 0.3597, 0.1302, 0.4684], ["Ga", 0.4656, 0.6661, 0.8641], ["Ga", 0.0912, 0.2402, 0.8306], ["Ga", 0.7123, 0.3384, 0.4168], ["Ga", 0.78, 0.2123, 0.7962], ["O", 0.4473, 0.1106, 0.6571], ["O", 0.1293, 0.6228, 0.5451], ["O", 0.5417, 0.5888, 0.2274], ["Ga", 0.6988, 0.6105, 0.4671], ["O", 0.1192, 0.4124, 0.6008], ["O", 0.7934, 0.2486, 0.2672], ["O", 0.05, 0.084, 0.5087], ["O", 0.4136, 0.6622, 0.7953], ["Ga", 0.314, 0.7177, 0.7553], ["Ga", 0.4534, 0.6038, 0.2831], ["O", 0.6888, 0.0682, 0.659], ["Ga", 0.0925, 0.4092, 0.7465], ["Ga", 0.6539, 0.7984, 0.3889], ["N", 0.4069, 0.579, 0.6159], ["O", 0.0254, 0.9089, 0.2987], ["O", 0.3231, 0.0933, 0.3468], ["O", 0.0261, 0.8372, 0.7955], ["Ga", 0.2757, 0.9843, 0.5142], ["O", 0.122, 0.3547, 0.2189], ["O", 0.3679, 0.7976, 0.6253], ["N", 0.8183, 0.763, 0.8855], ["O", 0.8248, 0.3351, 0.4703], ["O", 0.0102, 0.0313, 0.7269], ["Ga", 0.1571, 0.5989, 0.3256], ["Ga", 0.2342, 0.5935, 0.6331], ["O", 0.3206, 0.6553, 0.2865], ["Ga", 0.8009, 0.06, 0.6055], ["O", 0.5232, 0.5097, 0.7244], ["Ga", 0.6896, 0.0512, 0.262], ["O", 0.5864, 0.2562, 0.5391], ["Ga", 0.2641, 0.693, 0.4952], ["Ga", 0.4669, 0.0605, 0.774], ["Ga", 0.5124, 0.9792, 0.4429], ["O", 0.4108, 0.451, 0.3287], ["O", 0.0062, 0.484, 0.286], ["Ga", 0.8264, 0.395, 0.3133], ["O", 0.0836, 0.3817, 0.4881], ["O", 0.2246, 0.3588, 0.7799], ["Ga", 0.86, 0.7521, 0.3389], ["O", 0.1708, 0.7167, 0.7934], ["Ga", 0.9807, 0.6762, 0.5378], ["Ga", 0.5988, 0.9885, 0.8673], ["Ga", 0.4398, 0.8276, 0.329], ["Ga", 0.3547, 0.1892, 0.6212], ["O", 0.1179, 0.9327, 0.4058], ["N", 0.4342, 0.9013, 0.7297], ["O", 0.6475, 0.0205, 0.4927], ["Ga", 0.0999, 0.2628, 0.6425], ["O", 0.4344, 0.9592, 0.8373], ["O", 0.6047, 0.8367, 0.8854], ["Ga", 0.8737, 0.9594, 0.7755], ["O", 0.5389, 0.0173, 0.3072], ["Ga", 0.0009, 0.417, 0.5501], ["Ga", 0.9658, 0.6405, 0.7725], ["O", 0.528, 0.539, 0.8396], ["O", 0.2437, 0.5665, 0.7089], ["Ga", 0.9824, 0.2807, 0.2649], ["O", 0.1708, 0.8969, 0.6819], ["Ga", 0.1682, 0.2672, 0.4918], ["O", 0.8696, 0.4898, 0.5614], ["Ga", 0.7107, 0.6816, 0.7108], ["O", 0.3188, 0.5898, 0.9061], ["Ga", 0.2347, 0.8825, 0.8318], ["O", 0.075, 0.2281, 0.3189], ["Ga", 0.5313, 0.7725, 0.6273], ["Ga", 0.6838, 0.4264, 0.5829], ["Ga", 0.4645, 0.4729, 0.656], ["O", 0.6803, 0.6159, 0.6439], ["Ga", 0.0065, 0.7475, 0.6523], ["O", 0.974, 0.2952, 0.8004], ["Ga", 0.0229, 0.4411, 0.4303], ["N", 0.6874, 0.8673, 0.5797], ["O", 0.8397, 0.9069, 0.3617], ["O", 0.982, 0.0434, 0.836], ["O", 0.8793, 0.6407, 0.4716], ["O", 0.844, 0.2202, 0.5666], ["Ga", 0.2256, 0.3561, 0.3585], ["O", 0.4261, 0.683, 0.5104], ["N", 0.3438, 0.3526, 0.5224], ["O", 0.1588, 0.9059, 0.8895], ["O", 0.2888, 0.039, 0.7818], ["O", 0.5741, 0.7649, 0.3212], ["Ga", 0.6268, 0.9515, 0.7188], ["O", 0.6881, 0.6364, 0.3871], ["O", 0.5715, 0.1422, 0.4086], ["Ga", 0.7175, 0.2042, 0.5178], ["Ga", 0.4137, 0.4956, 0.7794], ["O", 0.3655, 0.8911, 0.4892], ["Ga", 0.6365, 0.2058, 0.6811], ["O", 0.1691, 0.4822, 0.3764], ["O", 0.2436, 0.0456, 0.5769], ["O", 0.0653, 0.613, 0.6449], ["O", 0.7544, 0.3677, 0.6474], ["O", 0.9954, 0.3062, 0.6876], ["O", 0.8663, 0.0662, 0.2616], ["Ga", 0.1562, 0.8939, 0.3396], ["O", 0.7285, 0.166, 0.8632], ["Ga", 0.9603, 0.0329, 0.3125], ["N", 0.6405, 0.5729, 0.5392], ["Ga", 0.4765, 0.3104, 0.4974], ["O", 0.2709, 0.2767, 0.6572], ["O", 0.7453, 0.0212, 0.7739], ["N", 0.644, 0.3458, 0.3392], ["Ga", 0.2563, 0.1141, 0.4113], ["Ga", 0.7222, 0.6331, 0.8286], ["O", 0.8168, 0.5456, 0.815], ["H", 0.5568, 0.6635, 0.204], ["H", 0.6936, 0.628, 0.2614], ["H", 0.1334, 0.4426, 0.2066], ["H", 0.5002, 0.9144, 0.2073], ["H", 0.1168, 0.2515, 0.919], ["H", 0.2627, 0.4878, 0.9012], ["H", 0.7619, 0.8108, 0.8958], ["H", 0.8223, 0.708, 0.9161]]}, "structure_after_r2scan": {"lattice_angstrom": [[10.97, 0.0, 0.0], [-5.485, 9.5, 0.0], [0.0, 0.0, 26.162]], "sites_fractional": [["W", 0.1372, 0.7258, 0.0582], ["S", 0.8042, 0.3932, 0.9972], ["S", 0.8023, 0.3921, 0.1175], ["W", 0.3033, 0.0591, 0.0576], ["S", 0.9715, 0.7264, 0.9982], ["S", 0.9696, 0.7256, 0.1179], ["W", 0.1365, 0.226, 0.0583], ["S", 0.803, 0.8926, 0.9982], ["S", 0.8033, 0.8931, 0.1181], ["W", 0.3029, 0.5586, 0.0585], ["S", 0.97, 0.226, 0.9978], ["S", 0.9685, 0.2249, 0.1179], ["W", 0.4699, 0.8924, 0.0582], ["S", 0.1371, 0.5591, 0.9982], ["S", 0.1358, 0.5586, 0.1183], ["W", 0.4699, 0.3924, 0.0577], ["S", 0.1362, 0.0596, 0.9978], ["S", 0.1369, 0.0592, 0.118], ["W", 0.6366, 0.7259, 0.0582], ["S", 0.3032, 0.3932, 0.9986], ["S", 0.3042, 0.392, 0.1183], ["W", 0.803, 0.0592, 0.0577], ["S", 0.4691, 0.725, 0.9988], ["S", 0.4694, 0.7253, 0.1182], ["W", 0.6364, 0.2265, 0.0568], ["S", 0.3037, 0.8919, 0.9979], ["S", 0.3036, 0.8932, 0.1181], ["W", 0.8037, 0.5592, 0.0575], ["S", 0.4689, 0.2258, 0.9972], ["S", 0.4703, 0.2258, 0.1174], ["W", 0.9699, 0.8928, 0.058], ["S", 0.6363, 0.5596, 0.9977], ["S", 0.6375, 0.5586, 0.1174], ["W", 0.9696, 0.3923, 0.0579], ["S", 0.6355, 0.0579, 0.9972], ["S", 0.6372, 0.0619, 0.117], ["O", 0.1367, 0.632, 0.4415], ["N", 0.9583, 0.79, 0.5885], ["O", 0.9897, 0.0796, 0.6146], ["O", 0.8915, 0.3825, 0.3807], ["Ga", 0.3573, 0.9124, 0.6695], ["O", 0.9758, 0.4807, 0.7419], ["Ga", 0.4489, 0.5276, 0.5471], ["O", 0.6089, 0.4054, 0.4444], ["Ga", 0.0098, 0.8903, 0.862], ["O", 0.2058, 0.2914, 0.8863], ["O", 0.6037, 0.9057, 0.2169], ["O", 0.2621, 0.7912, 0.3415], ["N", 0.6489, 0.1967, 0.7524], ["Ga", 0.1365, 0.9612, 0.7413], ["Ga", 0.0535, 0.9873, 0.5671], ["Ga", 0.5229, 0.1456, 0.3404], ["Ga", 0.758, 0.7193, 0.5852], ["O", 0.5173, 0.8439, 0.3997], ["Ga", 0.9402, 0.4368, 0.6736], ["O", 0.7519, 0.7571, 0.7757], ["Ga", 0.6231, 0.8355, 0.5114], ["O", 0.2269, 0.2507, 0.4168], ["O", 0.1122, 0.8349, 0.5009], ["O", 0.9909, 0.6916, 0.3628], ["O", 0.7432, 0.6073, 0.2919], ["O", 0.6388, 0.7954, 0.6882], ["Ga", 0.6037, 0.4788, 0.3421], ["O", 0.9011, 0.6816, 0.7093], ["O", 0.5197, 0.3537, 0.617], ["O", 0.694, 0.7755, 0.4596], ["Ga", 0.0473, 0.7433, 0.4337], ["O", 0.3691, 0.1236, 0.4687], ["Ga", 0.4659, 0.654, 0.8648], ["Ga", 0.1018, 0.2318, 0.8292], ["Ga", 0.721, 0.3326, 0.4163], ["Ga", 0.7888, 0.2023, 0.796], ["O", 0.4559, 0.104, 0.6571], ["O", 0.1381, 0.6163, 0.5449], ["O", 0.5586, 0.6055, 0.2267], ["Ga", 0.7069, 0.6038, 0.4668], ["O", 0.1267, 0.4052, 0.6011], ["O", 0.8037, 0.2433, 0.2675], ["O", 0.0612, 0.0776, 0.5083], ["O", 0.4186, 0.6545, 0.7953], ["Ga", 0.3211, 0.7115, 0.755], ["Ga", 0.4613, 0.5994, 0.283], ["O", 0.6962, 0.0613, 0.6583], ["Ga", 0.0998, 0.4032, 0.7468], ["Ga", 0.6636, 0.7936, 0.389], ["N", 0.4148, 0.5731, 0.6152], ["O", 0.0347, 0.9031, 0.2991], ["O", 0.3334, 0.0873, 0.3468], ["O", 0.0325, 0.8318, 0.7949], ["Ga", 0.2841, 0.9781, 0.5145], ["O", 0.1382, 0.3578, 0.2212], ["O", 0.376, 0.7918, 0.6252], ["N", 0.8237, 0.7584, 0.8855], ["O", 0.8333, 0.3302, 0.4703], ["O", 0.0191, 0.0254, 0.7259], ["Ga", 0.1674, 0.5946, 0.3267], ["Ga", 0.2427, 0.5873, 0.6331], ["O", 0.3293, 0.6517, 0.2872], ["Ga", 0.8081, 0.0531, 0.605], ["O", 0.5305, 0.5039, 0.7237], ["Ga", 0.702, 0.0469, 0.2615], ["O", 0.5954, 0.2503, 0.5394], ["Ga", 0.2721, 0.6863, 0.4946], ["Ga", 0.4755, 0.0534, 0.7744], ["Ga", 0.5203, 0.9749, 0.4432], ["O", 0.42, 0.4457, 0.3277], ["O", 0.0169, 0.4792, 0.2872], ["Ga", 0.8362, 0.3891, 0.3134], ["O", 0.0916, 0.3747, 0.4882], ["O", 0.2323, 0.353, 0.778], ["Ga", 0.8682, 0.7464, 0.3386], ["O", 0.1781, 0.7126, 0.7925], ["Ga", 0.9892, 0.67, 0.5379], ["Ga", 0.6037, 0.9792, 0.8683], ["Ga", 0.4493, 0.8233, 0.3298], ["Ga", 0.3625, 0.1821, 0.6222], ["O", 0.1281, 0.9271, 0.4062], ["N", 0.4427, 0.8947, 0.7296], ["O", 0.6554, 0.0153, 0.4928], ["Ga", 0.1061, 0.2556, 0.6433], ["O", 0.4409, 0.952, 0.8374], ["O", 0.6046, 0.825, 0.8861], ["Ga", 0.8818, 0.9517, 0.7744], ["O", 0.5483, 0.0113, 0.3059], ["Ga", 0.0098, 0.4109, 0.5503], ["Ga", 0.9735, 0.635, 0.7726], ["O", 0.5339, 0.532, 0.8392], ["O", 0.2509, 0.561, 0.7082], ["Ga", 0.9942, 0.2773, 0.2653], ["O", 0.1788, 0.8901, 0.6817], ["Ga", 0.177, 0.261, 0.4912], ["O", 0.8774, 0.4835, 0.5614], ["Ga", 0.7176, 0.6737, 0.7104], ["O", 0.3136, 0.5734, 0.9041], ["Ga", 0.2422, 0.8776, 0.8318], ["O", 0.0857, 0.2238, 0.3195], ["Ga", 0.5389, 0.7667, 0.6269], ["Ga", 0.6918, 0.4201, 0.5833], ["Ga", 0.4715, 0.4666, 0.6553], ["O", 0.6877, 0.6093, 0.6431], ["Ga", 0.0145, 0.7413, 0.652], ["O", 0.9832, 0.2882, 0.8011], ["Ga", 0.0306, 0.4338, 0.4304], ["N", 0.6954, 0.8611, 0.5791], ["O", 0.8483, 0.9016, 0.3612], ["O", 0.9864, 0.0359, 0.8351], ["O", 0.8872, 0.6353, 0.4719], ["O", 0.8524, 0.2141, 0.5664], ["Ga", 0.2362, 0.3514, 0.3589], ["O", 0.4344, 0.6766, 0.5098], ["N", 0.3532, 0.3477, 0.5214], ["O", 0.1652, 0.9026, 0.8889], ["O", 0.2975, 0.0328, 0.7809], ["O", 0.5816, 0.7586, 0.3223], ["Ga", 0.6344, 0.9441, 0.7182], ["O", 0.6977, 0.6303, 0.3869], ["O", 0.5809, 0.1365, 0.4079], ["Ga", 0.7266, 0.1992, 0.5177], ["Ga", 0.4213, 0.4896, 0.779], ["O", 0.3734, 0.8842, 0.4894], ["Ga", 0.645, 0.1991, 0.6812], ["O", 0.1801, 0.4772, 0.3773], ["O", 0.252, 0.0401, 0.5771], ["O", 0.0726, 0.6066, 0.6445], ["O", 0.762, 0.3617, 0.6476], ["O", 0.0017, 0.2994, 0.688], ["O", 0.8793, 0.0634, 0.2618], ["Ga", 0.1651, 0.8875, 0.3398], ["O", 0.7333, 0.156, 0.8625], ["Ga", 0.9717, 0.0286, 0.3127], ["N", 0.6483, 0.5661, 0.5389], ["Ga", 0.4855, 0.3037, 0.4975], ["O", 0.2784, 0.271, 0.6568], ["O", 0.7554, 0.0153, 0.7722], ["N", 0.654, 0.3409, 0.3393], ["Ga", 0.2671, 0.1085, 0.4112], ["Ga", 0.7275, 0.627, 0.8289], ["O", 0.8237, 0.5412, 0.8146], ["H", 0.5857, 0.6963, 0.2112], ["H", 0.703, 0.6262, 0.2609], ["H", 0.1467, 0.4441, 0.2084], ["H", 0.5154, 0.8983, 0.2074], ["H", 0.1732, 0.222, 0.9134], ["H", 0.2662, 0.4709, 0.9007], ["H", 0.767, 0.8063, 0.8956], ["H", 0.8287, 0.7048, 0.9165]]}, "definitions": "The barrier for holes is the channel's valence edge less the insulator's, and that for electrons is the insulator's conduction edge less the channel's. By our own rule, the glass's valence edge passes over one filled level for every 20 anions, which in oxides usually puts it 0.2 to 0.7 eV under the highest, and with nitrogen can put it further. Its conduction edge passes over up to as many empty levels that are spread over fewer than ten atoms.", "run_times": ["r²SCAN and HSE06 on the channel in our DFT code, 2 runs (3 to 12 atoms): 22 to 28 s each on 16 vCPUs (AMD EPYC, Intel Xeon).", "melt, quench and vibrations of the glass with PET-MAD, 6 runs (124 atoms): 2,705 to 3,780 s each on 4 vCPUs (AMD EPYC).", "r²SCAN relaxation of the glass in our DFT code, 6 runs (124 atoms): 162 to 2,187 s each on 16 vCPUs (AMD EPYC, Intel Xeon).", "levels of the glass in our DFT code, once with HSE06 and twice with dielectric-dependent PBE0, 6 runs (124 atoms): 413 to 1,172 s each on 16 vCPUs (AMD EPYC, Intel Xeon).", "melt and quench of the film with PET-MAD, 16 runs (150 atoms): 1,989 to 5,674 s each on 4 vCPUs (AMD EPYC).", "relaxation of the sheet on the film with PET-MAD and D3, 16 runs (186 atoms): 515 to 1,269 s each on 4 vCPUs (AMD EPYC).", "r²SCAN+rVV10 relaxation of the stack in our DFT code, 16 runs (186 atoms): 65 to 136 s each on 16 vCPUs (AMD EPYC, Intel Xeon)."]}